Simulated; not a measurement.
{"step": "Ru(cyclo[CCHCHCHCH])* → Ru* + cyclo[CCHCHCHCH]*", "face": "Ru(0001)", "about": "Part of a network of reactions for the thermal atomic layer deposition of Ru on itself. The slab was cut from the crystal at rev-vdW-DF2's lattice (a = 2.711, c = 4.276 Å), and is 6.4 Å thick, with its lowest 50% of atoms held. In rev-vdW-DF2's tests of this slab with Cl, CO and an adatom, a finer k-mesh than the energies' moved an energy of adsorption by up to 0.01 eV (0.5%), a wider cell (where the site was the same) by 0.01 eV (0.6%), and more held layers by 0.07 eV (3.3%), where the percentages are of those energies' mean size.", "method": "Plane-wave PAW DFT in our DFT code. rev-vdW-DF2 made the structures and vibrations, from starts that learned potentials proposed, and r²SCAN+rVV10, optB88-vdW and RPBE are single points on those structures. optB88-vdW is close kin to rev-vdW-DF2, so their agreement shows little, and RPBE has no dispersion, so it binds large fragments too weakly. A star marks what is adsorbed. Each fragment is alone in its cell on a clean face, where a film that grows is crowded and rough. Energies are electronic, with no zero-point energy unless they say so. The slab is Ru64, with its lowest 32 atoms held, in a cell of 1.02 nm² by 25 Å, with a dipole correction. Its k-mesh is 2×2 shifted for structures and 3×3 shifted for energies, which are extrapolated from a Gaussian smearing of 0.2 eV. Each energy had a search for lower electronic states. rev-vdW-DF2's also tested for a magnet, and the other methods have spin only where it found one. Wavenumbers are with the slab held still, so by the reduced mass the stretch of a bond to one of its atoms is too low, by up to about half where that atom is much the lighter. Reactants and products are each at their lowest found, and apart, from runs that aren't among those timed here. Atoms count as bonded within 1.22 times the sum of their covalent radii plus 0.1 Å, and hollows of different stacking aren't told apart.", "search": "The learned potential PET-MAD began 32 scans, and refined the lowest, which it also tried at 24 other places. DFT tried 3 of the lowest paths, and a lower one may exist. Moves between sites and conformers are taken to be faster than the step. One calculator jumped between all these structures, which is the likely cause of any warning on its trajectory's energy.", "known_errors": ["Against 15 barriers of small molecules on Ru, Rh, Ir and NiAl, derived from measurements (three are those of functionals that match molecular beams, one of them RPBE), the mean absolute error was 0.41 eV (46% of the mean size) in rev-vdW-DF2, 0.50 (55%) in r²SCAN+rVV10, 0.35 (39%) in optB88-vdW and 0.16 (18%) in RPBE. On average rev-vdW-DF2 put the 7 from the gas 0.56 eV (77%) too low, the 5 splittings on the surface 0.29 eV (31%) too low and the 3 recombinations 0.28 eV (22%) too high. In rev-vdW-DF2, 29 differences between them of over 0.2 eV (0.87 on average) were 58% off, and 86% had the right sign. So rev-vdW-DF2 missed our pass mark (0.2 eV and 25%, with differences under 50% off and 85% right in sign). RPBE met it. Trends between faces are barely tested. No measured case had a halogen, a precursor or a large ligand, or was on Mo or a silicide.", "In all 26 whole reactions that were checked against tabulated enthalpies (of metal halides, carbonyls and RuO₄), all four methods put the way from the gaseous precursor to the film too far uphill, by a mean 1.6 to 1.9 eV a molecule (47% to 57% of the mean size). Their spread doesn't show this error, and how it's shared among the steps is unknown.", "A random 162 steps were searched again on PET-MAD alone, about three times as hard and from another seed. In rev-vdW-DF2 its top was over 0.1 eV lower (about 14% of a typical barrier) in 24, and that much higher in 11. Only 10 of the lower ones were converged saddles that lead to the products, and those were at most 0.5 eV lower.", "As a test of the program alone, VASP made r²SCAN+rVV10 single points on the same structures for 1099 steps of smaller fragments without spin. Its barriers differed from our DFT code's by a mean 0.004 eV (0.6% of their mean size), and by at most 0.03."], "outcome": "The top is a saddle that was converged on DFT's forces, with a negative curvature along its mode. DFT relaxations from its two sides gave the structures before and after it. Those could stop at 0.05 eV/Å, so either may be a shelf and no true minimum.", "top_above_the_reactants_eV": {"rev-vdW-DF2": 0.8, "r²SCAN+rVV10": 0.89, "optB88-vdW": 0.77, "RPBE": 0.79, "range": "0.12 eV, 15% of their mean size (0.12 eV without RPBE)"}, "reaction_energy_eV": {"rev-vdW-DF2": 0.45, "r²SCAN+rVV10": 0.51, "optB88-vdW": 0.44, "RPBE": 0.42, "range": "0.09 eV, 20% of their mean size (0.07 eV without RPBE)", "signs": "agree"}, "rates": {"about": "By transition-state theory, at kT/h over the highest in free energy of the top and the two sides, with no tunnelling, diffusion or count of equivalent paths. Where two fragments meet, a constant is per site, and is to be multiplied by both coverages. The adsorbate's atoms vibrate harmonically on a rigid slab, with imaginary modes and those under 50 cm⁻¹ raised to that, which understates the entropy of what is loosely bound.", "°C": [200, 300, 400], "forward": {"rev-vdW-DF2_zero_point_change_to_the_top_eV": -0.03, "rev-vdW-DF2_prefactor_over_the_top_at_300_°C_per_s": "1.4e+13", "log10_rate_constant_per_s": {"rev-vdW-DF2": [4.9, 6.3, 7.4], "r²SCAN+rVV10": [3.9, 5.5, 6.7], "optB88-vdW": [5.2, 6.6, 7.6], "RPBE": [5.0, 6.5, 7.5], "range": [1.3, 1.1, 0.9], "range_without_RPBE": [1.3, 1.1, 0.9]}}, "backward": {"rev-vdW-DF2_zero_point_change_to_the_top_eV": -0.01, "rev-vdW-DF2_prefactor_over_the_top_at_300_°C_per_s": "8.0e+12", "log10_rate_constant_per_s": {"rev-vdW-DF2": [9.2, 9.9, 10.4], "r²SCAN+rVV10": [8.9, 9.6, 10.1], "optB88-vdW": [9.4, 10.1, 10.5], "RPBE": [9.1, 9.8, 10.3], "range": [0.5, 0.5, 0.4], "range_without_RPBE": [0.5, 0.5, 0.4]}}}, "in_rev-vdW-DF2": {"apart": {"Ru(cyclo[CCHCHCHCH])*": "Ru to 3 Ru; C to 1 Ru (×5)", "Ru*": "Ru to 3 Ru", "cyclo[CCHCHCHCH]*": "C to 3 Ru; C to 1 Ru (×4)"}, "along_the_path": {"before": {"eV_against_the_top_on_the_structures_mesh": -0.8, "parting_Ru1–C2_Å": 2.05, "bonded": "Ru to 3 Ru; C to 1 Ru (×5)"}, "top": {"eV_against_the_top_on_the_structures_mesh": 0.0, "parting_Ru1–C2_Å": 2.68, "bonded": "Ru to 3 Ru; C to 1 Ru (×3)"}, "after": {"eV_against_the_top_on_the_structures_mesh": -0.21, "parting_Ru1–C2_Å": 3.3, "bonded": "Ru to 3 Ru; C to 3 Ru; C to 1 Ru (×4)"}}, "at_the_top": {"bonds_to_the_slab_Å": {"Ru1–Ru(s)": [2.39, 2.39, 2.41], "C2–Ru(s)": [2.09], "C3–Ru(s)": [2.17], "C9–Ru(s)": [2.17]}, "own_bonds_Å": {"C2–C3": 1.47, "C3–C5": 1.45, "C5–C7": 1.43, "C2–C9": 1.47, "C7–C9": 1.45}, "bader_charge_e": -0.51, "bader_charges_e": {"Ru1": 0.02, "C2": -0.27, "C3": -0.14, "C5": -0.11, "C7": -0.11, "C9": -0.14}, "work_function_eV": {"clean": 5.3, "with_it": 4.34}, "d_band_centre_of_the_bonded_atoms_when_clean_eV": -1.46, "largest_move_of_a_slab_atom_Å": 0.14, "wavenumbers_cm-1": "141i 67 101 111 141 173 206 316 356 579 601 695 721 748 769 786 836 928 967 1012 1018 1103 1227 1240 1313 1335 3074 3074 3104 3116", "structure_Å": "Ru1 0.00 0.00 1.79; C2 0.00 2.68 1.87; C3 1.17 3.54 2.13; H4 2.14 3.17 2.47; C5 0.70 4.89 2.34; H6 1.30 5.71 2.73; C7 -0.73 4.88 2.34; H8 -1.35 5.69 2.73; C9 -1.18 3.52 2.13; H10 -2.14 3.13 2.47; Ru(s) 1.45 -0.85 0.09; Ru(s) 0.01 1.66 0.05; Ru(s) -1.45 -0.86 0.09; Ru(s) 1.37 3.88 -0.01; Ru(s) -1.37 3.88 0.00"}}, "doubts": ["Some of these results are doubtful; see the notes after them."], "notes_on_the_results": {"doubts": ["Ru(cyclo[CCHCHCHCH])* has a ring that lies on the slab, and holds its Ru by only one carbon, so it's well on the way to splitting."]}, "run_times": ["a search for a fragment's poses with the learned potential PET-MAD (74 atoms): 343 s on 16 vCPUs (AMD EPYC).", "a search for a step's saddles with the learned potential PET-MAD, 2 runs (74 atoms): 879 to 1,086 s each on 16 vCPUs (AMD EPYC).", "rev-vdW-DF2 search for a saddle and its ends in our DFT code, with the learned potential PET-MAD choosing the steps (74 atoms): 652 s on 16 vCPUs (AMD EPYC).", "rev-vdW-DF2 relaxation of a slab in our DFT code (64 atoms): 29 s on 16 vCPUs (AMD EPYC).", "rev-vdW-DF2 single point on a slab in our DFT code, with a search for lower electronic states, 3 runs (64 to 74 atoms): 18 to 319 s each on 16 vCPUs (AMD EPYC).", "r²SCAN+rVV10 single point on a slab in our DFT code, with a search for lower electronic states, 2 runs (64 to 74 atoms): 115 to 177 s each on 16 vCPUs (AMD EPYC).", "optB88-vdW single point on a slab in our DFT code, with a search for lower electronic states, 2 runs (64 to 74 atoms): 35 to 50 s each on 16 vCPUs (AMD EPYC).", "RPBE single point on a slab in our DFT code, with a search for lower electronic states, 2 runs (64 to 74 atoms): 31 to 51 s each on 16 vCPUs (AMD EPYC).", "rev-vdW-DF2 force constants of an adsorbate by finite differences in our DFT code, 2 runs (74 atoms): 381 to 404 s each on 16 vCPUs (AMD EPYC)."]}